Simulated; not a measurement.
{"formula": "Tl6MgI2Br6", "space_group": "Fm-3m", "property": "refractive index and optical absorption", "method": {"name": "r²SCAN with spin–orbit coupling, by independent particles, with the shift that would give HSE06's gap without the coupling, and without excitons, local fields or phonons", "program": "dft", "known_error": "In our tests it missed 15 measured gaps of compounds of Tl, Pb or Bi by 0.4 eV on average, mostly too low, and eight refractive indices were 4% too high."}, "notes": ["Each transition is smeared by 0.1 eV, which limits how well an onset is placed.", "In our tests on five halides of Tl or Pb, HSE06's gap with the coupling was 0.4 to 1.0 eV narrower than the measured one.", "The remaining notes are on the crystal's structure and ground state.", "Without spin–orbit coupling, the gap in r²SCAN+rVV10 of a halide of Tl or Pb is typically about 10% too narrow.", "With spin–orbit coupling a gap in r²SCAN+rVV10 is usually too narrow, so it needn't be nearer the real one than the gap without."], "caution": "Some of these results are doubtful; see the notes after them.", "structure": {"cell": {"a": 13.315}, "sites": [["Tl", "24d", 0, 0.25, 0.25], ["Mg", "4a", 0, 0, 0], ["I", "8c", 0.25, 0.25, 0.25], ["Br", "24e", 0.2056, 0, 0]], "relaxed_in": "r²SCAN+rVV10", "starting_structure": "a calculated one, made by putting other elements into a structure from the Materials Project or the Crystallography Open Database and relaxing it with the learned potential PET-OMat"}, "values": {"refractive_index_at_long_wavelengths": 2.17, "electronic_permittivity": 4.7, "refractive_index_at_589_nm": 2.34, "abbe_number": null, "onset_of_direct_absorption_at_1_per_μm_eV": 2.72, "onset_above_band_gap_eV": 0.15, "onset_of_direct_absorption_at_10_per_μm_eV": 3.21, "direct_absorption_at_589_nm_per_μm": 0, "efficiency_of_an_ideal_solar_cell_0.5_μm_thick_by_direct_absorption_percent": 8.8}, "ground_state": {"method": "r²SCAN+rVV10", "program": "dft", "energy_above_hull_meV_per_atom": 78, "magnetic_order": "none"}, "notes_on_the_results": {"notes": ["Every transition is moved up by 0.34 eV, which without the coupling would make the least direct gap 3.15 eV, as in HSE06. The coupling narrows r²SCAN's least direct gap by 0.58 eV, to 2.23 eV, which the shift makes 2.57 eV. It narrows r²SCAN's band gap by 0.58 eV, and the same change turns the 3.15 eV in HSE06 into 2.57 eV.", "Up to 10 eV, the mean ε₂, smoothed by 0.1 eV, has peaks of 7.4 at 5.0 eV and 3.5 at 8.7 eV.", "The index rises by 0.1843 from 656 to 486 nm, for an Abbe number of 7.3, which doesn't count, since the crystal absorbs at or near those wavelengths.", "Sunlight (AM1.5G) offers 5.4 mA/cm² above the band gap of 2.57 eV, of which a film 500 nm thick on a mirror, with no reflection at its front, absorbs 4.2. With only the radiative loss of a perfect absorber with that gap, a film's efficiency would be 8.8%.", "Without the coupling, by the same functional and shift, absorption would reach 1 per μm at 3.26 eV, which is 0.11 eV above its band gap of 3.15 eV; the index at 589 nm would be 2.23; the Abbe number would be 12.0; a film's efficiency would be 2.5%."]}, "run_times": {"this_property": ["r²SCAN single point, 2 runs (15 atoms): 11 s (16 k-points) and 14 s (4×4×4 k-mesh) on 4 vCPUs (Intel Xeon).", "r²SCAN single point with band energies, 2 runs (15 atoms, 16 k-points): 10 s (bands at 2 k-points) and 23 s (bands at 22 k-points) on 4 vCPUs (Intel Xeon).", "HSE06 single point with band energies (15 atoms, 16 k-points, bands at 2 k-points): 40 s on 16 vCPUs (Intel Xeon).", "r²SCAN+SOC single point with band energies (15 atoms, 16 k-points, with a search for the band edges over many further k-points): 9 s on 16 vCPUs (Intel Xeon).", "r²SCAN+SOC single point with independent-particle optics (15 atoms, 3×3×3 k-mesh, 15×15×15 k-mesh for the optics, 362 bands): 6.2 min on 16 vCPUs (AMD EPYC).", "r²SCAN single point with independent-particle optics (15 atoms, 3×3×3 k-mesh, 15×15×15 k-mesh for the optics, 181 bands): 91 s on 16 vCPUs (Intel Xeon).", "r²SCAN single point with independent-particle optics (15 atoms, 3×3×3 k-mesh, 181 bands, k·p interpolation between the k-points): 79 s on 4 vCPUs (Intel Xeon).", "Together these used 2.4 vCPU-hours."]}}